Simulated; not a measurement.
{"material": "YAl₀.₅Lu₀.₅O₃/KTaO₃ on PbTiO₃(001)", "family": "junctions of perovskite oxides", "design": {"substrate": "PbTiO3", "face": "001", "first": "YAl0.5Lu0.5O3", "second": "KTaO3"}, "junction": "YAl₀.₅Lu₀.₅O₃/KTaO₃ on PbTiO₃(001)", "structure": "perovskite", "substrate": "PbTiO₃", "face": "(001)", "method": {"program": "dft", "version": "0.2.0 for most permittivities and relaxations of superlattices for the spin–orbit shift of a valence edge with Lu 4f", "settings": "PAW at 520 eV. Each layer is relaxed in r²SCAN as a strained bulk crystal. Its band edges are those of a dielectric-dependent hybrid, which is PBE0 with its share of exact exchange set once to the inverse of the layer's electronic permittivity in r²SCAN. r²SCAN adds the shifts from a finer k-mesh and from spin–orbit coupling. The potentials at the atoms of an r²SCAN superlattice line up the two layers, whose middles are held while the interfaces relax, and the barriers are the mean of its two interfaces'. Its mesh is 2×2×2 wherever r²SCAN's shifts on that are within 0.02 eV of those on the hybrids' usual mesh."}, "check_against_measurements": {"summary": "The barrier for holes was compared with five measured junctions (Schafranek et al., 2011; Treske et al., 2015; Baniecki et al., 2017; Kim et al., 2019; Hoffmann et al., 2026), which are too few for a verdict. Two of the five are photoemission values that their authors think 0.3 and 0.4 eV too small, and two more junctions were left out since laboratories disagree. Its mean error was 0.58 eV in a value, more than the measured values' mean size of 0.34 eV, and 0.43 eV in a change between two junctions, which beats predicting no change (0.73 eV) only through one of the five. Two barriers calculated as 1.1 eV were measured as 0.16 and 0.30 eV, and one calculated as −0.54 eV as 0.15 eV. HSE06, which hadn't been chosen beforehand, did better on the same five, with 0.37 eV in a value and 0.16 eV in a change. The barrier for electrons did worse than predicting no change, with a mean error of 1.2 eV on six junctions, whose values were derived from valence offsets and gaps, or from tunnelling fits that their authors call underestimates (Kim et al., 2017 and 2019; Cho et al., 2021). Alloys and the gaps are unchecked.", "properties": {"barrier for holes": {"bar": "missed, with too few cases, an error in a change of 0.43 eV, against a bar of 0.35 and 0.73 for predicting no change, and an error in a value of 0.58 eV, against a bar of 0.17", "least_change_taken_as_resolved": "0.75 eV"}}, "failed": {"barrier for electrons": "an error in a change of 0.83 eV, against a bar of 0.13 and 0.27 for predicting no change"}}, "warnings": "An alloy is one small ordered cell, the interfaces are undoped, and the atoms don't vibrate. Whether a layer could be grown, or would relax its strain, separate or take another structure, is untested. Each bulk layer keeps a centre of inversion, so a ferroelectric is calculated unpolarised. The superlattice's free planes can polarise. In five junctions with a titanate, barring their moves in the plane changed the r²SCAN line-up by up to 0.05 eV. Relaxed in the DFT code's r²SCAN, eleven alloys' lattice constants lay from 0.1% below to 0.8% above the interpolated ones, so an alloy's strains can be out by that much. Two B cations in equal amounts are in rock-salt order, whose gap may be far from a random alloy's. The layers share an AO plane at one interface and a BO₂ plane at the other, and the barriers are the mean of the two. Those planes leave no charge even where the cations' valences differ, so any electron gas is left out.", "definitions": "The barrier for electrons is the second layer's conduction edge less the first's, and that for holes is the first's valence edge less the second's. Of the four methods, the last is the result. The substrate only sets the lattice in the plane. Strain is positive under tension, against a lattice that in an alloy is interpolated linearly between calculated ones.", "barriers_from_the_first_layer_into_the_second_eV": {"r²SCAN": {"electrons": -3.016, "holes": 0.489}, "HSE06": {"electrons": -3.108, "holes": 0.298}, "dielectric-dependent hybrid": {"electrons": -3.241, "holes": 0.05}, "that hybrid with spin–orbit coupling": {"electrons": -3.385, "holes": 0.062}}, "calculated_alignment": "between straddling and staggered, as one barrier is under 0.1 eV", "layers": [{"material": "YAl₀.₅Lu₀.₅O₃", "is_an_ordered_model_of_an_alloy": true, "strains_along_the_cell_vectors_in_the_plane_percent": [1.22, 1.22], "principal_strains_in_the_plane_percent": [1.22, 1.22], "strain_along_the_growth_percent": -0.5, "mean_bonds_A": {"Al–O": 1.943, "Lu–O": 2.192}, "warning": "The check against measurements took every spin–orbit shift from r²SCAN, so it doesn't test this layer's valence edge's, which is the hybrid's own.", "spin_orbit_shift_of_the_valence_edge": {"method": "the dielectric-dependent hybrid, in the DFT code's", "k_mesh": [2, 2, 2], "eV": 0.013}, "mean_B_O_B_angles_degrees": {"in the plane": 143.8, "across the plane": 139.0}, "electronic_permittivity_r2scan": 4.05, "share_of_exact_exchange": 0.247, "orbitals_of_the_edges_r2scan": {"valence": {"O 2p": 0.82, "Lu 4f": 0.156, "Y 4d": 0.017}, "conduction": {"O 2s": 0.017, "O 2p": 0.065, "Al 3p": 0.014, "Lu 5d": 0.293, "Y 4d": 0.608}}, "gap_eV": {"r²SCAN": 5.191, "HSE06": 6.43, "dielectric-dependent hybrid": 7.163, "that hybrid with spin–orbit coupling": 7.148}, "structure_before_relaxing_A": {"symbols": ["O", "O", "O", "O", "O", "O", "O", "O", "O", "O", "O", "O", "Al", "Lu", "Lu", "Al", "Y", "Y", "Y", "Y"], "cell": [[5.564, 0.0, 0.0], [0.0, 5.564, 0.0], [0.0, 0.0, 7.717697]], "positions": [[1.2519, 1.5301, -0.192941], [4.0339, 1.2519, 0.192941], [1.5301, 4.3121, -0.192941], [4.3121, 4.0339, 0.192941], [0.278202, 0.0, 1.929424], [2.503798, 2.782, 1.929424], [1.2519, 1.5301, 4.051789], [4.0339, 1.2519, 3.665908], [1.5301, 4.3121, 4.051789], [4.3121, 4.0339, 3.665908], [-0.278202, 0.0, 5.788273], [3.060202, 2.782, 5.788273], [0.0, 0.0, 0.0], [2.782, 2.782, 0.0], [0.0, 0.0, 3.858848], [2.782, 2.782, 3.858848], [2.782, 0.0, 1.929424], [0.0, 2.782, 1.929424], [2.782, 0.0, 5.788273], [0.0, 2.782, 5.788273]]}, "structure_after_relaxing_A": {"symbols": ["O", "O", "O", "O", "O", "O", "O", "O", "O", "O", "O", "O", "Al", "Lu", "Lu", "Al", "Y", "Y", "Y", "Y"], "cell": [[5.564, 0.0, 0.0], [0.0, 5.564, 0.0], [0.084669, 0.0, 7.734804]], "positions": [[1.062767, 1.621989, 7.255459], [3.994339, 1.01921, 0.480683], [1.65433, 4.54479, 7.254121], [4.585902, 3.942011, 0.479345], [0.69009, 0.264721, 1.79769], [2.134245, 3.046721, 2.069712], [1.254674, 1.76279, 4.348085], [3.802433, 1.160011, 3.388057], [1.846236, 4.403989, 4.346747], [4.393995, 3.80121, 3.386719], [4.958579, -0.264721, 5.937114], [3.514425, 2.517279, 5.665093], [0.0, -0.0, -0.0], [2.782, 2.782, -0.0], [0.042335, -0.0, 3.867402], [2.824335, 2.782, 3.867402], [2.881233, -0.309686, 1.962973], [-0.056898, 2.472314, 1.904429], [2.767436, 0.309686, 5.771831], [0.141568, 3.091686, 5.830376]]}}, {"material": "KTaO₃", "is_an_ordered_model_of_an_alloy": false, "strains_along_the_cell_vectors_in_the_plane_percent": [-1.4, -1.4], "principal_strains_in_the_plane_percent": [-1.4, -1.4], "strain_along_the_growth_percent": 0.52, "mean_bonds_A": {"Ta–O": 1.98}, "mean_B_O_B_angles_degrees": {"in the plane": 179.9, "across the plane": 180.0}, "electronic_permittivity_r2scan": 4.87, "share_of_exact_exchange": 0.205, "orbitals_of_the_edges_r2scan": {"valence": {"O 2p": 1.0}, "conduction": {"Ta 5d": 1.0}}, "gap_eV": {"r²SCAN": 2.664, "HSE06": 3.621, "dielectric-dependent hybrid": 3.972, "that hybrid with spin–orbit coupling": 3.826}, "structure_before_relaxing_A": {"symbols": ["O", "O", "O", "O", "O", "O", "O", "O", "O", "O", "O", "O", "Ta", "Ta", "Ta", "Ta", "K", "K", "K", "K"], "cell": [[5.564, 0.0, 0.0], [0.0, 5.564, 0.0], [0.0, 0.0, 8.04779]], "positions": [[1.2519, 1.5301, -0.201205], [4.0339, 1.2519, 0.201205], [1.5301, 4.3121, -0.201205], [4.3121, 4.0339, 0.201205], [0.278186, 0.0, 2.011948], [2.503814, 2.782, 2.011948], [1.2519, 1.5301, 4.2251], [4.0339, 1.2519, 3.82269], [1.5301, 4.3121, 4.2251], [4.3121, 4.0339, 3.82269], [-0.278186, 0.0, 6.035843], [3.060186, 2.782, 6.035843], [0.0, 0.0, 0.0], [2.782, 2.782, 0.0], [0.0, 0.0, 4.023895], [2.782, 2.782, 4.023895], [2.782, 0.0, 2.011948], [0.0, 2.782, 2.011948], [2.782, 0.0, 6.035843], [0.0, 2.782, 6.035843]]}, "structure_after_relaxing_A": {"symbols": ["O", "O", "O", "O", "O", "O", "O", "O", "O", "O", "O", "O", "Ta", "Ta", "Ta", "Ta", "K", "K", "K", "K"], "cell": [[5.564, 0.0, 0.0], [0.0, 5.564, 0.0], [0.0, 0.0, 8.021435]], "positions": [[1.389737, 1.392251, 8.020857], [4.171737, 1.389749, 0.000578], [1.392263, 4.174251, 8.020857], [4.174263, 4.171749, 0.000578], [0.000682, 0.000157, 2.005359], [2.781318, 2.782157, 2.005359], [1.389737, 1.392251, 4.011295], [4.171737, 1.389749, 4.01014], [1.392263, 4.174251, 4.011295], [4.174263, 4.171749, 4.01014], [5.563318, -0.000157, 6.016076], [2.782682, 2.781843, 6.016076], [0.0, 0.0, 0.0], [2.782, 2.782, 0.0], [0.0, 0.0, 4.010718], [2.782, 2.782, 4.010718], [2.781973, 1.8e-05, 2.005359], [2.7e-05, 2.782018, 2.005359], [2.782027, -1.8e-05, 6.016076], [-2.7e-05, 2.781982, 6.016076]]}}], "superlattice": {"thicknesses_A": {"KTaO₃": 22.1, "YAl₀.₅Lu₀.₅O₃": 25.1}, "atoms_held": [1, 3, 6, 8, 11, 14, 17, 20, 23, 26, 29, 31, 34, 36, 39, 42, 45, 48, 51, 53, 56, 59, 63, 66, 70, 73, 76, 79, 82, 85, 89, 92, 95, 98, 102, 105, 108, 111, 115, 118], "structure_before_relaxing_A": {"symbols": ["O", "O", "O", "O", "O", "O", "O", "O", "O", "O", "O", "O", "O", "O", "O", "O", "O", "O", "O", "O", "O", "O", "O", "O", "O", "O", "O", "O", "O", "O", "O", "O", "O", "Ta", "Ta", "Ta", "Ta", "Ta", "Ta", "Ta", "Ta", "Ta", "Ta", "Ta", "K", "K", "K", "K", "K", "K", "K", "K", "K", "K", "K", "O", "O", "O", "O", "O", "O", "O", "O", "O", "O", "O", "O", "O", "O", "O", "O", "O", "O", "O", "O", "O", "O", "O", "O", "O", "O", "O", "O", "O", "O", "O", "O", "O", "O", "O", "O", "O", "O", "O", "Al", "Al", "Al", "Lu", "Lu", "Lu", "Lu", "Lu", "Lu", "Lu", "Al", "Al", "Al", "Y", "Y", "Y", "Y", "Y", "Y", "Y", "Y", "Y", "Y", "Y", "Y", "Y"], "cell": [[5.564, 0.0, 0.0], [0.0, 5.564, 0.0], [0.275174, 0.0, 47.197059]], "positions": [[1.664911, 1.392251, 47.196481], [1.389737, 1.392251, 8.020857], [1.389737, 1.392251, 16.042292], [4.171737, 1.389749, 8.022013], [4.171737, 1.389749, 16.043448], [1.667437, 4.174251, 47.196481], [1.392263, 4.174251, 8.020857], [1.392263, 4.174251, 16.042292], [4.174263, 4.171749, 8.022013], [4.174263, 4.171749, 16.043448], [5.564682, 0.000157, 2.005359], [5.564682, 0.000157, 10.026794], [5.564682, 0.000157, 18.048229], [2.781318, 2.782157, 2.005359], [2.781318, 2.782157, 10.026794], [2.781318, 2.782157, 18.048229], [1.389737, 1.392251, 4.011295], [1.389737, 1.392251, 12.03273], [1.389737, 1.392251, 20.054165], [4.171737, 1.389749, 4.01014], [4.171737, 1.389749, 12.031575], [4.171737, 1.389749, 20.05301], [1.392263, 4.174251, 4.011295], [1.392263, 4.174251, 12.03273], [1.392263, 4.174251, 20.054165], [4.174263, 4.171749, 4.01014], [4.174263, 4.171749, 12.031575], [4.174263, 4.171749, 20.05301], [5.563318, 5.563843, 6.016076], [5.563318, 5.563843, 14.037511], [2.782682, 2.781843, 6.016076], [2.782682, 2.781843, 14.037511], [2.782682, 2.781843, 22.058946], [0.0, 0.0, -0.0], [5.564, 0.0, 8.021435], [5.564, 0.0, 16.04287], [2.782, 2.782, 8.021435], [2.782, 2.782, 16.04287], [5.564, 0.0, 4.010718], [5.564, 0.0, 12.032153], [5.564, 0.0, 20.053588], [2.782, 2.782, 4.010718], [2.782, 2.782, 12.032153], [2.782, 2.782, 20.053588], [2.781973, 1.8e-05, 2.005359], [2.781973, 1.8e-05, 10.026794], [2.781973, 1.8e-05, 18.048229], [5.564027, 2.782018, 2.005359], [5.564027, 2.782018, 10.026794], [5.564027, 2.782018, 18.048229], [2.782027, 5.563982, 6.016076], [2.782027, 5.563982, 14.037511], [5.563973, 2.781982, 6.016076], [5.563973, 2.781982, 14.037511], [5.563973, 2.781982, 22.058946], [0.999265, 1.621989, 23.513302], [1.083934, 1.621989, 31.248106], [1.168603, 1.621989, 38.98291], [4.015506, 1.01921, 24.47333], [4.100175, 1.01921, 32.208134], [4.184844, 1.01921, 39.942938], [3.994339, 1.01921, 0.480683], [1.590828, 4.54479, 23.511964], [1.675497, 4.54479, 31.246768], [1.760166, 4.54479, 38.981572], [4.607069, 3.942011, 24.471992], [4.691738, 3.942011, 32.206796], [4.776407, 3.942011, 39.9416], [4.585902, 3.942011, 0.479345], [0.711257, 0.264721, 25.790337], [0.795926, 0.264721, 33.525141], [0.880595, 0.264721, 41.259945], [2.155412, 3.046721, 26.062359], [2.240081, 3.046721, 33.797163], [2.32475, 3.046721, 41.531967], [1.275841, 1.76279, 28.340732], [1.36051, 1.76279, 36.075536], [1.445179, 1.76279, 43.81034], [3.8236, 1.160011, 27.380704], [3.908269, 1.160011, 35.115508], [3.992938, 1.160011, 42.850312], [1.867403, 4.403989, 28.339394], [1.952072, 4.403989, 36.074198], [2.036741, 4.403989, 43.809002], [4.415162, 3.80121, 27.379366], [4.499831, 3.80121, 35.11417], [4.5845, 3.80121, 42.848974], [4.895077, 5.299279, 22.194957], [4.979746, 5.299279, 29.929761], [5.064415, 5.299279, 37.664565], [5.149084, 5.299279, 45.399369], [3.535592, 2.517279, 29.65774], [3.620261, 2.517279, 37.392544], [3.70493, 2.517279, 45.127348], [5.585167, 0.0, 23.992647], [5.669836, 0.0, 31.727451], [5.754505, 0.0, 39.462255], [2.803167, 2.782, 23.992647], [2.887836, 2.782, 31.727451], [2.972505, 2.782, 39.462255], [2.782, 2.782, -0.0], [5.627502, 0.0, 27.860049], [5.712171, 0.0, 35.594853], [5.79684, 0.0, 43.329657], [2.845502, 2.782, 27.860049], [2.930171, 2.782, 35.594853], [3.01484, 2.782, 43.329657], [2.9024, 5.254314, 25.95562], [2.987069, 5.254314, 33.690424], [3.071738, 5.254314, 41.425228], [5.528269, 2.472314, 25.897076], [5.612938, 2.472314, 33.63188], [5.697607, 2.472314, 41.366684], [2.703934, 0.309686, 22.029674], [2.788603, 0.309686, 29.764478], [2.873272, 0.309686, 37.499282], [2.957941, 0.309686, 45.234086], [5.726735, 3.091686, 29.823023], [0.247404, 3.091686, 37.557827], [0.332073, 3.091686, 45.292631]]}, "structure_after_relaxing_A": {"symbols": ["O", "O", "O", "O", "O", "O", "O", "O", "O", "O", "O", "O", "O", "O", "O", "O", "O", "O", "O", "O", "O", "O", "O", "O", "O", "O", "O", "O", "O", "O", "O", "O", "O", "Ta", "Ta", "Ta", "Ta", "Ta", "Ta", "Ta", "Ta", "Ta", "Ta", "Ta", "K", "K", "K", "K", "K", "K", "K", "K", "K", "K", "K", "O", "O", "O", "O", "O", "O", "O", "O", "O", "O", "O", "O", "O", "O", "O", "O", "O", "O", "O", "O", "O", "O", "O", "O", "O", "O", "O", "O", "O", "O", "O", "O", "O", "O", "O", "O", "O", "O", "O", "Al", "Al", "Al", "Lu", "Lu", "Lu", "Lu", "Lu", "Lu", "Lu", "Al", "Al", "Al", "Y", "Y", "Y", "Y", "Y", "Y", "Y", "Y", "Y", "Y", "Y", "Y", "Y"], "cell": [[5.564, 0.0, 0.0], [0.0, 5.564, 0.0], [0.275174, 0.0, 47.197059]], "positions": [[1.281267, 1.550159, 46.640523], [1.389737, 1.392251, 8.020857], [1.387093, 1.382712, 16.010072], [4.171737, 1.389749, 8.022013], [4.162336, 1.388705, 16.076292], [1.809837, 4.507366, 46.597244], [1.392263, 4.174251, 8.020857], [1.378039, 4.160692, 15.99839], [4.174263, 4.171749, 8.022013], [4.159329, 4.166535, 16.063118], [5.656982, 0.018441, 1.967951], [5.564682, 0.000157, 10.026794], [5.65002, -0.026137, 18.040138], [2.671771, 2.790267, 2.125211], [2.781318, 2.782157, 10.026794], [2.650256, 2.801259, 18.038651], [1.383674, 1.363892, 4.087852], [1.389737, 1.392251, 12.03273], [1.327567, 1.444489, 20.221185], [4.172055, 1.372582, 4.019392], [4.171737, 1.389749, 12.031575], [4.049793, 1.273089, 19.858339], [1.366754, 4.163914, 4.0869], [1.392263, 4.174251, 12.03273], [1.586388, 4.376536, 20.352337], [4.171681, 4.171633, 4.016521], [4.174263, 4.171749, 12.031575], [4.309594, 4.042727, 19.891614], [5.540482, 5.559818, 6.02791], [5.563318, 5.563843, 14.037511], [2.790814, 2.780284, 6.053239], [2.782682, 2.781843, 14.037511], [3.079997, 2.566807, 21.890877], [-0.122623, -0.013161, 0.016219], [5.564, 0.0, 8.021435], [5.563603, -0.005593, 16.058136], [2.782, 2.782, 8.021435], [2.766544, 2.781102, 16.014867], [5.564662, -0.013764, 4.066415], [5.564, 0.0, 12.032153], [5.489076, 0.056415, 20.101335], [2.771062, 2.76904, 4.023594], [2.782, 2.782, 12.032153], [2.790491, 2.862254, 20.015204], [2.755677, -0.025231, 2.124209], [2.781973, 1.8e-05, 10.026794], [2.758929, 0.005061, 17.999013], [5.552829, 2.733079, 2.13282], [5.564027, 2.782018, 10.026794], [5.547101, 2.758928, 17.994179], [2.780027, 5.55876, 6.043183], [2.782027, 5.563982, 14.037511], [5.558106, 2.776288, 6.043459], [5.563973, 2.781982, 14.037511], [5.603948, 2.936424, 22.09899], [1.273922, 1.443543, 23.618143], [1.083934, 1.621989, 31.248106], [1.170104, 1.624028, 38.959857], [4.166565, 1.072702, 24.39241], [4.100175, 1.01921, 32.208134], [4.184806, 1.019032, 39.908967], [3.794687, 0.924811, 0.024609], [1.73169, 4.571121, 23.623132], [1.675497, 4.54479, 31.246768], [1.762366, 4.54055, 38.962143], [4.63991, 4.046303, 24.504278], [4.691738, 3.942011, 32.206796], [4.773671, 3.941681, 39.911618], [4.659369, 3.784348, 0.062844], [0.75592, 0.269709, 25.863218], [0.795926, 0.264721, 33.525141], [0.893367, 0.265758, 41.179662], [2.192546, 3.07387, 26.085149], [2.240081, 3.046721, 33.797163], [2.318735, 3.042106, 41.485064], [1.308815, 1.776299, 28.355901], [1.36051, 1.76279, 36.075536], [1.424696, 1.754383, 43.727152], [3.866213, 1.192292, 27.347783], [3.908269, 1.160011, 35.115508], [3.985932, 1.151154, 42.798064], [1.886531, 4.407847, 28.371256], [1.952072, 4.403989, 36.074198], [2.041634, 4.417557, 43.70665], [4.449607, 3.816767, 27.39769], [4.499831, 3.80121, 35.11417], [4.597385, 3.776666, 42.791521], [5.083386, 5.558725, 21.990182], [4.981769, 5.303983, 29.944305], [5.064415, 5.299279, 37.664565], [5.160044, 5.305012, 45.214637], [3.559085, 2.515097, 29.663887], [3.620261, 2.517279, 37.392544], [3.636686, 2.55219, 45.041406], [5.733447, -0.001903, 24.081341], [5.669836, 0.0, 31.727451], [5.754061, -0.000258, 39.423606], [2.849365, 2.795468, 24.044552], [2.887836, 2.782, 31.727451], [2.972526, 2.780223, 39.434227], [2.764246, 2.842043, -0.013336], [5.655764, 0.020726, 27.886331], [5.712171, 0.0, 35.594853], [5.814217, -0.020551, 43.203648], [2.875442, 2.803248, 27.873049], [2.930171, 2.782, 35.594853], [2.993896, 2.793079, 43.262973], [2.964662, 5.290113, 25.916437], [2.987069, 5.254314, 33.690424], [3.070656, 5.246461, 41.372932], [5.571078, 2.508116, 25.910547], [5.612938, 2.472314, 33.63188], [5.698376, 2.462386, 41.309577], [2.693969, 0.301475, 22.170427], [2.798901, 0.313237, 29.779239], [2.873272, 0.309686, 37.499282], [2.958819, 0.361346, 45.133468], [5.741635, 3.102941, 29.82047], [0.247404, 3.091686, 37.557827], [0.258908, 3.0634, 45.172449]]}}, "run_times": ["r²SCAN relaxation of a strained layer in the DFT code, 4 runs (20 atoms): 29 to 104 s each on 16 vCPUs (AMD EPYC, Intel Xeon).", "r²SCAN bands and permittivity of a strained layer in the DFT code, 2 runs (20 atoms): 69 to 151 s each on 16 vCPUs (AMD EPYC, Intel Xeon).", "r²SCAN, HSE06, dielectric-dependent hybrid and spin–orbit levels of a strained layer in the DFT code, 2 runs (20 atoms): 112 to 275 s each on 16 vCPUs (AMD EPYC, Intel Xeon).", "r²SCAN relaxation of the superlattice (120 atoms): 353 s on 16 vCPUs (Intel Xeon).", "r²SCAN levels of a strained layer in the DFT code, without and with spin–orbit coupling (20 atoms): 9 s on 32 vCPUs (AMD EPYC).", "dielectric-dependent hybrid levels of a strained layer in the DFT code, without and with spin–orbit coupling (20 atoms): 64 s on 32 vCPUs (Intel Xeon)."]}